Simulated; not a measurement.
{"formula": "Sc2Pd5Ag", "space_group": "Pbam", "property": "plasma frequency and Fermi velocity", "method": {"name": "r²SCAN", "program": "The DFT code and BoltzTraP2 26.3.1", "known_error": "In our tests on 28 metals, its plasma frequencies missed the measured ones by 13% in the median and were mostly too high, most of all in the magnets Fe and FeSn, at 1.7 and 2.6 times the measured."}, "notes": ["BoltzTraP2 interpolated the bands from 972 irreducible k-points. The sums over the Fermi surface are at 300 K, without spin–orbit coupling. The plasma frequency is Drude's, unscreened. All electrons are taken to have one mean free path λ, which isn't calculated. Correlations that make electrons heavier are left out."], "values": {"plasma_frequency_eV": 4.04, "rms_fermi_velocity_1e5_m_per_s": 6.75, "resistivity_times_mean_free_path_1e-16_ohm_m2": 21.6, "lowest_plasma_frequency_eV": 3.73, "highest_plasma_frequency_eV": 4.19, "resistivity_times_mean_free_path_along_best_axis_1e-16_ohm_m2": 20.6, "resistivity_times_mean_free_path_along_worst_axis_1e-16_ohm_m2": 23.6}, "structure": {"cell": {"a": 5.621, "b": 11.225, "c": 4.044}, "sites": [["Sc", "4g", 0.2252, 0.1322, 0], ["Pd", "2b", 0, 0, 0.5], ["Pd", "4g", 0.2357, 0.3776, 0], ["Pd", "4h", 0.0208, 0.7499, 0.5], ["Ag", "2d", 0, 0.5, 0.5]], "relaxed_in": "r²SCAN", "starting_structure": "a calculated one from the Alexandria database"}, "ground_state": {"method": "r²SCAN", "program": "dft", "energy_above_hull_meV_per_atom": 0, "magnetic_order": "none"}, "notes_on_the_results": {"notes": ["The plasma frequency is 4.19 eV along b, 4.18 along a and 3.73 along c, with a root mean square of 4.04. On their own k-mesh, these sums have 0.22 states per eV and atom at the Fermi level.", "The resistivity times λ is 20.6 × 10⁻¹⁶ Ω m² along a, 21.0 along b and 23.6 along c, with a harmonic mean of 21.6."]}, "run_times": {"this_property": ["r²SCAN single point with band energies, 8 runs (16 atoms, 180 k-points): from 14 s (bands at 64 k-points) to 58 s (bands at 486 k-points) on 16 vCPUs, summing to 4.6 min.", "BoltzTraP2, band interpolation and Boltzmann transport, 4 runs (16 atoms, 5 bands): from 6 s (150 irreducible k-points) to 9 s (972 irreducible k-points) on 4 vCPUs (AMD EPYC), summing to 28 s.", "Together these used 75 vCPU-minutes."]}}